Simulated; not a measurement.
{"conductor": "Ta (bcc)", "space_group": "Im-3m (229)", "shape": "a free-standing (111) film", "atoms_in_the_bare_cut's_repeat": "Ta19", "nominal_thickness_nm_at_r²SCAN's_lattice": 1.81, "series": ["The (111) films of Ta (bcc)", "Conductors' bare films of about 1.8 nm in thickness"], "about": "The ballistic conductance counts the channels that are open along the current, with the atoms at rest. It's the most that this perfect periodic structure could pass, with ideal contacts, and isn't a resistivity: a real line conducts far less once it's longer than a mean free path, and roughness can scatter its surface's states most.", "method": "Plane-wave PAW DFT in VASP, in r²SCAN, PBEsol, RPBE and PBEsol+SOC, at 450 eV, with the datasets Ta_pv, about 15 Å of vacuum and no dipole correction. The structure is r²SCAN's, and in PBEsol and RPBE it's scaled evenly to that method's own bulk volume, without being relaxed again. PBEsol+SOC adds spin–orbit coupling to PBEsol's converged potential, without further self-consistency. The self-consistent run, which gives the work function, has a Gaussian smearing of 0.06 eV, and k-points that span 60 Å or more. In its fixed potential we took the bands and their slopes at 44 k-points in r²SCAN. Our own script then continued each level linearly across its cell of that mesh, found the chemical potential at 300 K, and averaged the number of open channels over the electrons' energies. The bulk's values are calculated likewise, along the same direction. The nominal thickness is that of a layer that holds the conductor's atoms at the bulk's mean volume for an atom. The excess energy is at 0 K, over as much of the bulk crystal as its atoms make. 1 fΩ m² is 10⁻¹⁵ Ω m², and one quantum is 77.5 µS.", "structure_found_by": "It's a flat cut through the crystal. It keeps r²SCAN's bulk lattice along its plane, in the shortest repeat. PBEsol relaxed all its atoms, both as cut and from a shaken start with no symmetry. The shaken one ended no lower, to within 7 meV, so r²SCAN then relaxed the other. Longer repeats and other packings weren't searched, so it needn't be the lowest form, and a real film might reconstruct or break up. r²SCAN's relaxation has 0.1 eV of smearing, and k-points that span 40 Å or more. With those it also tried a start with parallel moments and one with mixed signs. The cell is 0.079 eV lower with moments, so it was relaxed again with them, and the other methods start from those. Each method's final run also started from larger moments, whose state is taken, with no further relaxation, if it's over 3 meV lower. Another magnetic order may be lower still.", "tests": "Our sums gave free electrons' exact conductance within 1% in one, two and three dimensions, but they can miscount at a node or a small gap, usually upwards, unless the mesh there is very fine. Several metals' bulk conductances are within about 1% of those that a second code, our DFT code, gave by another method, and CoSi's and CuAl2's within 3%. A finer mesh moved most tested bulks' by at most about 1%. In seven films, of Cu, Ru, Mo, NiAl, MoP, CoSi and NbAs, a cutoff of 600 eV, 5 Å more vacuum, denser k-points or a finer mesh for the bands moved r²SCAN's conductance by at most 1.1%, its excess energy by 0.4% and its work function by 0.03 eV (0.7%). ", "lab_check": "The conductance hasn't been checked against measurements. The work functions missed our check, on 24 clean faces of ten elements, in films of 1.5 nm or more, against Derry, Kern and Worth's recommended values (as arXiv:1902.07811 quotes them). On average r²SCAN's were 0.28 eV (5.9%) off, PBEsol's 0.20 eV (4.2%) and RPBE's 0.41 eV (8.7%), mostly too low, where our mark was 5%. Their changes between faces were 38 to 43% off, against a mark of 35%, though about 89% had the right sign.", "doubts": ["Some of these results are doubtful; see the notes after them."], "results": {"r²SCAN": {"ballistic_conductance_along": {"[10-1]": {"in_quanta_of_2e2_over_h_per_nm_of_width": 14.1, "per_area_of_the_cross_section_per_fOhm_m2": 0.6, "the_bulk's_per_fOhm_m2": 1.7, "over_the_bulk's": 0.353, "quanta_with_the_chemical_potential_shifted_by_eV": {"-0.2": 18.6, "-0.1": 16.0, "+0.1": 14.7, "+0.2": 13.6}, "percent_in_the_up_spin": 54}, "[1-21]": {"in_quanta_of_2e2_over_h_per_nm_of_width": 14.1, "per_area_of_the_cross_section_per_fOhm_m2": 0.603, "the_bulk's_per_fOhm_m2": 1.72, "over_the_bulk's": 0.351, "quanta_with_the_chemical_potential_shifted_by_eV": {"-0.2": 18.7, "-0.1": 16.2, "+0.1": 14.6, "+0.2": 13.4}, "percent_in_the_up_spin": 54}}, "density_of_states_at_the_chemical_potential_per_eV_and_atom_of_the_conductor": 1.02, "the_bulk's_density_of_states": 1.22, "work_function_eV": 3.88, "excess_energy_eV_per_atom": 0.364, "excess_energy_per_nominal_surface_J_m2": 2.92, "moments_in_the_atoms'_spheres_muB": {"least": -0.24, "most": 0.68, "sum": 1.55}}, "PBEsol": {"lengths_scaled_by": 0.992, "ballistic_conductance_along": {"[10-1]": {"in_quanta_of_2e2_over_h_per_nm_of_width": 16.9, "per_area_of_the_cross_section_per_fOhm_m2": 0.728, "the_bulk's_per_fOhm_m2": 1.79, "over_the_bulk's": 0.406, "quanta_with_the_chemical_potential_shifted_by_eV": {"-0.2": 17.0, "-0.1": 16.8, "+0.1": 15.3, "+0.2": 14.4}}, "[1-21]": {"in_quanta_of_2e2_over_h_per_nm_of_width": 16.8, "per_area_of_the_cross_section_per_fOhm_m2": 0.724, "the_bulk's_per_fOhm_m2": 1.81, "over_the_bulk's": 0.401, "quanta_with_the_chemical_potential_shifted_by_eV": {"-0.2": 17.3, "-0.1": 16.7, "+0.1": 15.4, "+0.2": 14.5}}}, "density_of_states_at_the_chemical_potential_per_eV_and_atom_of_the_conductor": 1.42, "the_bulk's_density_of_states": 1.26, "work_function_eV": 3.88, "excess_energy_eV_per_atom": 0.369, "excess_energy_per_nominal_surface_J_m2": 3.01, "moments_in_the_atoms'_spheres_muB": "none"}, "RPBE": {"lengths_scaled_by": 1.0092, "ballistic_conductance_along": {"[10-1]": {"in_quanta_of_2e2_over_h_per_nm_of_width": 16.9, "per_area_of_the_cross_section_per_fOhm_m2": 0.714, "the_bulk's_per_fOhm_m2": 1.68, "over_the_bulk's": 0.424, "quanta_with_the_chemical_potential_shifted_by_eV": {"-0.2": 18.0, "-0.1": 16.4, "+0.1": 14.9, "+0.2": 13.7}}, "[1-21]": {"in_quanta_of_2e2_over_h_per_nm_of_width": 16.9, "per_area_of_the_cross_section_per_fOhm_m2": 0.716, "the_bulk's_per_fOhm_m2": 1.7, "over_the_bulk's": 0.421, "quanta_with_the_chemical_potential_shifted_by_eV": {"-0.2": 18.2, "-0.1": 16.6, "+0.1": 14.9, "+0.2": 13.7}}}, "density_of_states_at_the_chemical_potential_per_eV_and_atom_of_the_conductor": 1.45, "the_bulk's_density_of_states": 1.33, "work_function_eV": 3.62, "excess_energy_eV_per_atom": 0.329, "excess_energy_per_nominal_surface_J_m2": 2.59, "moments_in_the_atoms'_spheres_muB": "none"}, "PBEsol+SOC": {"lengths_scaled_by": 0.992, "ballistic_conductance_along": {"[10-1]": {"in_quanta_of_2e2_over_h_per_nm_of_width": 15.8, "per_area_of_the_cross_section_per_fOhm_m2": 0.681, "the_bulk's_per_fOhm_m2": 1.8, "over_the_bulk's": 0.377, "quanta_with_the_chemical_potential_shifted_by_eV": {"-0.2": 16.6, "-0.1": 15.8, "+0.1": 14.5, "+0.2": 14.2}}, "[1-21]": {"in_quanta_of_2e2_over_h_per_nm_of_width": 15.7, "per_area_of_the_cross_section_per_fOhm_m2": 0.678, "the_bulk's_per_fOhm_m2": 1.82, "over_the_bulk's": 0.372, "quanta_with_the_chemical_potential_shifted_by_eV": {"-0.2": 17.1, "-0.1": 15.8, "+0.1": 14.3, "+0.2": 14.2}}}, "density_of_states_at_the_chemical_potential_per_eV_and_atom_of_the_conductor": 1.47, "the_bulk's_density_of_states": 1.3}}, "agreement_on_the_conductance_per_area": {"[10-1]": {"range_across_methods_as_percent_of_their_mean": 19, "it_is": "below the bulk's in every method"}, "[1-21]": {"range_across_methods_as_percent_of_their_mean": 18, "it_is": "below the bulk's in every method"}}, "inside_the_film": {"about": "In r²SCAN. The shares of the conductance along [10-1] weigh each state by its projections on the atoms' spheres, which favour d orbitals.", "layers": 19, "spacings_of_the_top_layers_in_the_bulk_and_here_A": [[0.955, 0.748], [0.955, 0.781], [0.955, 1.095]], "percent_of_the_conductance_by_layer_from_the_top": [["Ta", 4.5], ["Ta", 4.1], ["Ta", 3.4], ["Ta", 5.0], ["Ta", 5.0], ["Ta", 5.4], ["Ta", 6.5], ["Ta", 6.5], ["Ta", 6.3], ["Ta", 6.6], ["Ta", 6.3], ["Ta", 6.5], ["Ta", 6.5], ["Ta", 5.4], ["Ta", 5.0], ["Ta", 5.0], ["Ta", 3.4], ["Ta", 4.1], ["Ta", 4.5]]}, "structure_in_r²SCAN": {"repeat_A": [[4.6793, 0.0, 0.0], [2.3396, 4.0524, 0.0]], "currents'_directions": {"[10-1]": [1.0, 0.0, 0.0], "[1-21]": [0.0, -1.0, 0.0]}, "atoms_A": [["Ta", 0.0, 0.0, 7.801], ["Ta", 4.679, 2.702, 8.549], ["Ta", 2.34, 1.351, 9.329], ["Ta", 0.0, 0.0, 10.425], ["Ta", 4.679, 2.702, 11.335], ["Ta", 2.34, 1.351, 12.256], ["Ta", 0.0, 0.0, 13.259], ["Ta", 4.679, 2.702, 14.181], ["Ta", 2.34, 1.351, 15.128], ["Ta", 0.0, 0.0, 16.1], ["Ta", 4.679, 2.702, 17.072], ["Ta", 2.34, 1.351, 18.019], ["Ta", 0.0, 0.0, 18.941], ["Ta", 4.679, 2.702, 19.944], ["Ta", 2.34, 1.351, 20.865], ["Ta", 0.0, 0.0, 21.775], ["Ta", 4.679, 2.702, 22.871], ["Ta", 2.34, 1.351, 23.651], ["Ta", 0.0, 0.0, 24.399]], "their_moments_muB": [0.67, 0.24, -0.24, 0.09, -0.05, 0.02, 0.01, -0.01, 0.02, 0.01, 0.02, -0.01, 0.01, 0.02, -0.05, 0.09, -0.24, 0.24, 0.67]}, "notes_on_the_results": {"doubts": ["It has moments in r²SCAN, unlike the bulk in these runs. r²SCAN tends to overestimate a metal's moments, so they may be too large or spurious.", "The methods differ by over half on the largest moment, which is part of their spread."]}, "run_times": ["r²SCAN relaxation of a bulk crystal, in VASP, 2 runs (1 atoms): 11 to 31 s each on 16 vCPUs (AMD EPYC, Intel Xeon).", "r²SCAN bands of a bulk crystal, in VASP (1 atoms): 319 s on 16 vCPUs (Intel Xeon).", "PBEsol relaxation of a bulk crystal, in VASP, 2 runs (1 atoms): 5 to 12 s each on 16 vCPUs (AMD EPYC, Intel Xeon).", "PBEsol bands of a bulk crystal, in VASP (1 atoms): 77 s on 16 vCPUs (AMD EPYC).", "RPBE relaxation of a bulk crystal, in VASP, 2 runs (1 atoms): 8 to 14 s each on 16 vCPUs (AMD EPYC).", "RPBE bands of a bulk crystal, in VASP (1 atoms): 88 s on 16 vCPUs (AMD EPYC).", "PBEsol bands with spin–orbit coupling of a bulk crystal, in VASP (1 atoms): 309 s on 16 vCPUs (Intel Xeon).", "PBEsol relaxation of a film, in VASP, 2 runs (19 atoms): 522 to 3,136 s each on 16 vCPUs (AMD EPYC).", "r²SCAN relaxation of a film, in VASP, 2 runs (19 atoms): 1,374 to 4,827 s each on 16 vCPUs (AMD EPYC, Intel Xeon).", "r²SCAN single point of a film, in VASP, 3 runs (19 atoms): 2,145 to 2,704 s each on 16 vCPUs (AMD EPYC, Intel Xeon).", "r²SCAN bands of a film, in VASP (19 atoms): 7,813 s on 16 vCPUs (AMD EPYC).", "r²SCAN single point of a bulk crystal, in VASP (1 atoms): 76 s on 16 vCPUs (Intel Xeon).", "PBEsol bands of a film, in VASP (19 atoms): 2,212 s on 16 vCPUs (AMD EPYC).", "PBEsol single point of a film, in VASP (19 atoms): 1,052 s on 16 vCPUs (AMD EPYC).", "PBEsol single point of a bulk crystal, in VASP (1 atoms): 23 s on 16 vCPUs (AMD EPYC).", "RPBE bands of a film, in VASP (19 atoms): 2,702 s on 16 vCPUs (Intel Xeon).", "RPBE single point of a film, in VASP (19 atoms): 1,238 s on 16 vCPUs (AMD EPYC).", "RPBE single point of a bulk crystal, in VASP (1 atoms): 25 s on 16 vCPUs (AMD EPYC).", "PBEsol bands with spin–orbit coupling of a film, in VASP (19 atoms): 2,657 s on 16 vCPUs (AMD EPYC)."]}